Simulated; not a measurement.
{"formula": "LaAlO3", "space_group": "R-3c", "property": "Seebeck coefficient against doping and temperature", "of": {"carriers": "holes"}, "method": {"name": "Boltzmann equation at a constant relaxation time, on HSE06's bands with spin–orbit coupling, as our own script fitted them to its levels and r²SCAN's", "program": "The DFT code and BoltzTraP2 26.3.1", "known_error": "In our only tests with gaps over 1 eV in r²SCAN, on three oxides and TiCoSb, whose gaps reach 2.2 eV, it fell short of all 14 measured coefficients, typically by a third."}, "notes": ["BoltzTraP2 interpolated the bands from 272 k-points that symmetry leaves distinct, and misses further points near the edges by about 2 meV.", "Each mass is that of one parabolic band with as many holes and the same conductivity or Seebeck coefficient.", "The values without an axis are for grains of all orientations side by side.", "While one sign of carrier conducts, the coefficient depends on how the relaxation time changes with energy, and not on its length. The second set of values has scattering in proportion to the density of states, which in doped crystals missed measurements by more, nearly always falling short, and sometimes had the wrong sign.", "Doping only moves the Fermi level in the static crystal's bands, which is crude at 10²¹ per cm³. Phonon drag and polarons are left out, and whether the crystal can be so doped or so heated isn't calculated.", "The remaining notes are on the crystal's structure and ground state.", "The gap in r²SCAN is typically 20 to 30% too narrow, by our tests."], "caution": "Some of these results are doubtful; see the notes after them.", "values": {"net_doping_per_cm3": [1e+18, 1e+19, 1e+20, 1e+21], "seebeck_coefficient_microvolt_per_K": {"300 K": [732, 534, 338, 161], "600 K": [830, 632, 435, 243], "900 K": [882, 684, 486, 291]}, "seebeck_coefficient_with_scattering_by_density_of_states_microvolt_per_K": {"300 K": [654, 456, 262, 96], "600 K": [764, 566, 369, 184], "900 K": [835, 637, 439, 249]}, "seebeck_coefficient_by_axis_microvolt_per_K": {"a": {"300 K": [728, 530, 335, 157], "600 K": [825, 627, 430, 238], "900 K": [879, 680, 482, 287]}, "c": {"300 K": [739, 540, 345, 167], "600 K": [838, 640, 442, 250], "900 K": [888, 690, 491, 295]}}, "conductivity_over_relaxation_time_1e18_per_ohm_m_s": {"300 K": [0.016, 0.16, 1.6, 14], "600 K": [0.012, 0.12, 1.2, 12], "900 K": [0.011, 0.11, 1.1, 10]}, "conductivity_over_relaxation_time_by_axis_1e18_per_ohm_m_s": {"a": {"300 K": [0.015, 0.15, 1.5, 13], "600 K": [0.011, 0.11, 1.1, 11], "900 K": [0.0095, 0.095, 0.95, 9.2]}, "c": {"300 K": [0.017, 0.17, 1.7, 16], "600 K": [0.015, 0.15, 1.5, 14], "900 K": [0.013, 0.13, 1.3, 13]}}, "fermi_level_below_the_valence_band_top_eV": {"300 K": [-0.15, -0.09, -0.03, 0.04], "600 K": [-0.37, -0.25, -0.13, 0.0], "900 K": [-0.61, -0.44, -0.26, -0.07]}, "conductivity_mass_in_electron_masses": {"300 K": [1.8, 1.8, 1.8, 2.0], "600 K": [2.3, 2.3, 2.3, 2.4], "900 K": [2.6, 2.6, 2.7, 2.7]}, "seebeck_mass_in_electron_masses": {"300 K": [6.4, 6.4, 6.4, 6.7], "600 K": [6.8, 6.8, 6.8, 6.9], "900 K": [6.8, 6.8, 6.8, 6.8]}, "highest_power_factor_over_relaxation_time_1e10_W_per_m_K2_s": {"300 K": 37, "600 K": 70, "900 K": 87}, "doping_at_that_power_factor_per_cm3": {"300 K": 1e+21, "600 K": 1e+21, "900 K": 1e+21}, "seebeck_coefficient_at_that_power_factor_microvolt_per_K": {"300 K": 161, "600 K": 243, "900 K": 291}, "gap_of_these_bands_eV": 5.31}, "structure": {"cell": {"a": 5.368, "c": 13.11}, "sites": [["La", "6a", 0, 0, 0.25], ["Al", "6b", 0, 0, 0], ["O", "18e", 0.4704, 0, 0.25]], "relaxed_in": "r²SCAN", "starting_structure": "a measured one from the Crystallography Open Database"}, "ground_state": {"method": "r²SCAN", "program": "dft", "energy_above_hull_meV_per_atom": 0, "magnetic_order": "none"}, "notes_on_the_results": {"notes": ["The bands are r²SCAN's, corrected by a fit to HSE06's own levels at 53 k-points. Near the edges the fit misses a point that is left out of it by about 4 meV, on average.", "The bands have a gap of 5.31 eV, against a gap of 4.38 eV in r²SCAN with spin–orbit coupling. HSE06 places f bands only roughly, so these results would be unreliable if the narrow f bands of La lay near a band edge, which this calculation doesn't tell.", "Within 0.3 eV of their top, the valence bands have maxima at the zone-boundary point k = (0, 0.5, 1) (3 valleys), at Γ (one valley, 0.02 eV lower), at Γ (one valley, 0.05 eV lower), at Γ (one valley, shared by 2 bands, 0.14 eV lower) and further off at other points. Here k is in the reciprocal axes of the conventional cell. Valleys with a barrier of under 15 meV between them count as one.", "The highest power factor is sought among the dopings of 10¹⁷ to 10²¹ per cm³ that give the coefficient the carriers' own sign, and leave the Fermi level within 0.5 eV of the gap. At 300, 600 and 900 K it is still rising at one of those limits."]}, "run_times": {"this_property": ["r²SCAN+SOC single point with band energies, 4 runs (10 atoms, 108 k-points): from 6 s (bands at 19 k-points) to 39 s (bands at 116 k-points) on 16 vCPUs, summing to 83 s.", "r²SCAN+SOC single point with band energies, 2 runs (10 atoms, 108 k-points): 24 s (bands at 13 k-points) and 33 s (bands at 10 k-points) on 4 vCPUs.", "Gaussian-process model of a hybrid's correction to the bands, 3 runs: 2 to 3 s each on 4 vCPUs (AMD EPYC), summing to 7 s.", "HSE06+SOC single point with band energies, 2 runs (10 atoms, 4×4×4 k-mesh, light settings): 5.0 min (bands at 22 k-points) and 6.2 min (bands at 18 k-points) on 16 vCPUs (AMD EPYC).", "BoltzTraP2, band interpolation and Boltzmann transport (10 atoms, 8 bands, 272 irreducible k-points): 9 s on 4 vCPUs (AMD EPYC).", "BoltzTraP2, band interpolation and search for valleys (10 atoms, 8 bands, 272 irreducible k-points): 3 s on 4 vCPUs (AMD EPYC).", "Together these used 3.4 vCPU-hours."]}}